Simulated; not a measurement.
{"formula": "BaMoO4", "space_group": "I4_1/a", "property": "the optical frequencies, with the atoms that move in each", "method": {"name": "lattice dynamics at Γ, starting from the crystal as relaxed in BEEF-vdW", "program": "VASP 6.6.1", "run_in": "BEEF-vdW", "as_run": ["VASP calculated the vibrations at Γ from displacements in BEEF-vdW, for the relaxed crystal."], "in_general": "The harmonic frequencies at the zone centre of the primitive cell are calculated in the ground state's own method and magnetic order, for a metal or an insulator. They leave out the longitudinal shift, anharmonicity and the rest of the zone, so they can't show that a crystal is stable. Against 15 or more crystals' measurements, r²SCAN's and HSE06's highest frequency was typically 2 or 3% off, more if soft. Our DFT code gives the force constants, or VASP the forces on displaced atoms, from which our own scripts take them. The scripts impose the crystal's symmetry and the acoustic sum rule, and find the modes."}, "notes": ["VASP calculated the vibrations at Γ from displacements in BEEF-vdW, for the relaxed crystal."], "structure": {"origin_choice": 2, "cell": {"a": 5.689, "c": 13.087}, "sites": [["Ba", "4a", 0, 0.25, 0.125], ["Mo", "4b", 0, 0.25, 0.625], ["O", "16f", 0.115, 0.016, 0.7008]], "relaxed_in": "BEEF-vdW", "starting_structure": "a measured one from the Crystallography Open Database"}, "values": {"lowest_optical_vibration_at_Γ_in_cm⁻¹": 75, "highest_vibration_at_Γ_without_the_longitudinal_shift_in_cm⁻¹": 865}, "notes_on_the_results": {"notes": ["Optical vibrations at Γ in cm⁻¹, each with the element that has the largest share of its kinetic energy: 75 (×2, 77% Ba), 80 (52% Mo), 94 (×2, 49% O), 98 (×2, 42% Mo), 107 (53% Ba), 114 (73% Ba), 128 (×2, 71% O), 141 (100% O), 175 (×2, 85% O), 201 (100% O), 282 (85% O), 309 (×2, 81% O), 310 (100% O), 311 (99% O), 339 (92% O), 348 (×2, 88% O), 356 (100% O), 357 (98% O), 764 (×2, 78% O), 770 (80% O), 778 (×2, 78% O), 808 (78% O), 863 (100% O), 865 (100% O). In a polar crystal these are the transverse frequencies.", "Each element's frequency in cm⁻¹, if one of its atoms moved in every primitive cell, all in step, with the other atoms held, as a root mean square over sites and directions: Ba 87, Mo 390 and O 477. The root mean square of all the frequencies at Γ, with the three acoustic ones as zero, is 422 cm⁻¹."]}, "run_times": {"this_calculation": ["VASP, BEEF-vdW forces in one displaced cell for Γ phonons, 10 runs (12 atoms, 4×4×4 k-mesh): 88 s to 5.0 min each on 16 vCPUs, summing to 31 min."]}}